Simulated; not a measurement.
{"formula": "K3InW2O9", "space_group": "P-3m1", "property": "effective masses", "method": {"name": "r²SCAN without spin–orbit coupling or phonons, as the bare bands' conductivity masses, averaged over each edge's carriers at 300 K", "program": "The DFT code and BoltzTraP2 26.3.1", "known_error": "In our tests against HSE06 with spin–orbit coupling, r²SCAN's mean masses were 8% off for the electrons of 12 semiconductors and 13% off for the holes of nine, which were mostly too light."}, "notes": ["A carrier's mass is the harmonic mean over directions.", "The distance to the next band is the least at one k-point, among the states within 0.1 eV of the edge.", "Spin–orbit coupling on its heavy atoms can change the masses markedly.", "The remaining notes are on the crystal's structure and ground state.", "The gap in r²SCAN is typically 20 to 30% too narrow, by our tests.", "With spin–orbit coupling a gap in r²SCAN is usually too narrow, so it needn't be nearer the real one than the gap without."], "structure": {"cell": {"a": 5.657, "c": 6.966}, "sites": [["K", "1a", 0, 0, 0], ["K", "2d", "1/3", "2/3", 0.332], ["In", "1b", 0, 0, 0.5], ["W", "2d", "1/3", "2/3", 0.8303], ["O", "3e", 0.5, 0, 0], ["O", "6i", 0.1757, 0.8243, 0.6836]], "relaxed_in": "r²SCAN", "starting_structure": "a calculated one from the Alexandria database"}, "values": {"electron_mass_mₑ": 1.0, "electron_masses_by_direction_mₑ": {"in the ab plane": 0.85, "along c": 1.9}, "electron_density_of_states_mass_mₑ": 1.0, "effective_density_of_conduction_states_at_300_K_per_cm3": 2.6e+19, "conduction_bottom_at": "Γ", "distance_to_the_next_conduction_band_eV": 0.19, "hole_mass_mₑ": 2.3, "hole_masses_by_direction_mₑ": {"in the ab plane": 2.2, "along c": 2.5}, "hole_density_of_states_mass_mₑ": 7.2, "effective_density_of_valence_states_at_300_K_per_cm3": 4.9e+20, "valence_top_at": "A", "distance_to_the_next_valence_band_eV": 0.0}, "ground_state": {"method": "r²SCAN", "program": "dft", "energy_above_hull_meV_per_atom": 25, "magnetic_order": "none"}, "run_times": {"this_property": ["r²SCAN single point with band energies, 2 runs (15 atoms, 4×4×4 k-mesh): 6 s (bands at 10 k-points) and 12 s (bands at 38 k-points) on 4 vCPUs (Intel Xeon).", "r²SCAN single point with band energies, 4 runs (15 atoms, 4×4×4 k-mesh): from 10 s to 15 s (both of those: bands at 320 k-points) on 16 vCPUs (Intel Xeon), summing to 48 s.", "BoltzTraP2, band interpolation and Boltzmann transport (15 atoms, 6 bands, 500 irreducible k-points): 16 s on 4 vCPUs (AMD EPYC).", "Together these used 15 vCPU-minutes."]}}